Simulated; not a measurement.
{"formula": "MgSn5Te6", "space_group": "C2/m", "property": "point defect", "of": {"defect": "Sn vacancy", "site": ["Sn", "4h", 0, 0.166, 0.5]}, "method": {"name": "r²SCAN+rVV10 supercell at one k-point, searched from several starting structures in PBEsol, corrected for its size, and set against HSE06's band edges", "program": "VASP 6.6.1, with our DFT code for the band edges and the permittivity, and pydefect 0.10.1 for the correction"}, "notes": ["At a charge of 0 or above, the vacancy's holes can bond the anions around it in many ways. So further starting structures brought those anions together, or moved one towards the empty site. The most promising new structures, if any, were also relaxed in r²SCAN+rVV10, and count where it finds them clearly lower. A still lower one isn't ruled out."], "caution": "Some of these results are doubtful; see the notes after them.", "values": {"host_band_gap_eV": 0.38, "stable_charges": [0, -1, -2], "transition_levels": [{"charges": "0/-1", "above_valence_band_eV": 0.0, "below_conduction_band_eV": 0.38, "kind": "shallow acceptor"}, {"charges": "-1/-2", "above_valence_band_eV": 0.0, "below_conduction_band_eV": 0.38, "kind": "shallow acceptor"}], "formation_energy_with_fermi_level_at_valence_band_top_eV": {"0": -0.63, "-1": -0.63, "-2": -0.63}, "formation_energy_with_fermi_level_in_mid_gap_eV": -1.01, "growth_for_these_energies": {"favours_the_defect": "most", "chemical_potentials_from_elements_at_0_K_eV": {"Sn": -0.48}, "in_equilibrium_with": ["the phases into which the crystal would decompose, in its place", "solid MgTe from the Materials Project", "solid SnTe from the Materials Project", "solid MgTe₂ from the Materials Project"]}, "opposite_growth": {"chemical_potentials_from_elements_at_0_K_eV": {"Sn": 0.0}, "in_equilibrium_with": ["the phases into which the crystal would decompose, in its place", "elemental Sn"], "adds_to_formation_energy_eV": 0.48}}, "structure": {"cell": {"a": 7.681, "b": 13.292, "c": 7.7, "beta": 109.5}, "sites": [["Mg", "2a", 0, 0, 0], ["Sn", "2d", 0, 0.5, 0.5], ["Sn", "4g", 0, 0.3329, 0], ["Sn", "4h", 0, 0.166, 0.5], ["Te", "4i", 0.2407, 0, 0.7546], ["Te", "8j", 0.2408, 0.1602, 0.2406]], "relaxed_in": "r²SCAN+rVV10", "starting_structure": "a calculated one from the Alexandria database"}, "ground_state": {"method": "r²SCAN+rVV10", "program": "our DFT code", "energy_above_hull_meV_per_atom": 20, "magnetic_order": "none"}, "notes_on_the_results": {"notes": ["Its formation energy is below zero at every Fermi level, so either the crystal takes up this defect in bulk, or a competing phase that would limit it isn't listed.", "Charges from +2 to −2 were calculated, in a supercell of 48 atoms whose images lie 11.7 Å apart. There, at one mean-value k-point, away from Γ, VASP relaxed 23 defect structures with PBEsol, and then, with r²SCAN+rVV10, the best at each charge that the defect held. A relaxation stops, often at its first step in the second functional, once it is predicted to gain under 4 meV more in the first or 8 meV in the second, and that gain is counted. One that runs out of steps may have up to 50 meV left. The size correction (after Kumagai and Oba) uses a static permittivity of over 200, from our DFT code's perturbation theory with r²SCAN. That functional gives this crystal a direct gap of only 0.47 eV, so the permittivity is a rough one, from a coarse k-mesh that avoids the points of high symmetry. Of three sites it is on the one that is lowest at a charge of −2, by 0.29 and 0.30 eV in PBEsol. Its other charges were started only there, and on another site its levels may differ.", "Aligned by the mean electrostatic potential, HSE06's valence-band top lies 0.12 eV below r²SCAN+rVV10's, and its conduction-band bottom 0.06 eV above r²SCAN+rVV10's, whose gap is 0.20 eV with the supercell's settings. These values leave out spin–orbit coupling, which narrows the ground state's gap by 0.05 eV. Unless it is said below, a deep level stays put while those edges move, so its depth changes by that edge's shift.", "The level (0/−1) is shallow: no deeper state of its hole was found by a search that began in PBEsol, and a hydrogen-like model with a calculated band mass of 0.11 free-electron masses binds it by under 0.01 eV. The level (−1/−2) is shallow: no deeper state of its hole was found by a search that began in PBEsol, and a hydrogen-like model with a calculated band mass of 0.11 free-electron masses binds it by under 0.01 eV.", "At a charge of −2, its 6 nearest Te (at first 3.12 to 3.26 Å away) move by under 0.05 Å on average.", "These energies put the crystal 20 meV per atom above its competing phases of other formulas, which is within the functional's error, so it is taken as level with them, which narrows the chemical potentials' range or fixes them.", "With the Fermi level at the valence-band top, the formation energy is 2.30 eV at a charge of +2 and 2.26 eV at +1. By these runs those charges are never stable, and in a larger cell the defect may not keep them.", "With so narrow a gap in r²SCAN the bands are far from parabolic, so the band mass is rough, and so is a shallow level's depth.", "The remaining notes are on the crystal's structure and ground state.", "In r²SCAN+rVV10, a gap as narrow as this crystal's is often half the real one, or less."], "on_the_method": {"known_error": "This sort of defect wasn't checked systematically, but donors' levels deeper than 0.1 eV were 0.4 eV from measured ones on average, and anion vacancies' 0.6 eV; formation energies were 0.5 eV off for Schottky and Frenkel pairs, nearly all in halides, and a like calculation of neutral oxygen vacancies was 0.8 eV off."}}, "run_times": {"this_property": ["Our DFT code, r²SCAN single point, 2 runs (12 atoms): 15 s (3×3×3 k-mesh) and 33 s (96 k-points) on 4 vCPUs (Intel Xeon).", "Our DFT code, r²SCAN single point with band energies, 2 runs (12 atoms, 4×4×4 k-mesh): 13 s (bands at 95 k-points) and 14 s (bands at 58 k-points) on 16 vCPUs.", "Our DFT code, r²SCAN single point with band energies, 2 runs (12 atoms): 27 s (63 k-points, bands at 4 k-points) and 33 s (4×4×4 k-mesh, bands at 22 k-points) on 4 vCPUs (Intel Xeon).", "Our DFT code, HSE06 single point with band energies, 2 runs (12 atoms, 36 k-points): 3.5 min (bands at 6 k-points) and 5.2 min (bands at 5 k-points) on 16 vCPUs (Intel Xeon).", "Our DFT code, r²SCAN DFPT permittivity and Born charges with their ground state (12 atoms, 3×3×3 k-mesh): 4.3 min on 16 vCPUs (Intel Xeon).", "Our DFT code, r²SCAN DFPT Γ-point phonons with their ground state (12 atoms, 3×3×3 k-mesh): 57 s on 16 vCPUs (Intel Xeon).", "pydefect, finite-size charge corrections, 12 runs: 2 to 4 s each on 4 vCPUs (AMD EPYC), summing to 31 s.", "Its runs, timed or not, include those on the perfect crystal, and any on an element, but not those behind its hull of competing phases."]}}